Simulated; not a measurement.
{"formula": "La2MgO2Se2", "space_group": "P-4m2", "property": "second-order optical susceptibility", "method": {"name": "r²SCAN perturbation theory to third order, for the electrons at low frequency with the ions held", "program": "The DFT code, with our own scripts for the figures over directions", "known_error": "In our tests on 17 crystals with gaps over 1.5 eV in r²SCAN, a main entry was typically 15% from the one measured with infrared light and at worst 3 times it, in NaNO₂, and small entries were far rougher."}, "notes": ["The response has local fields but no excitons, and keeps r²SCAN's own gap, which is about 3.2 eV on its k-mesh, though a mesh can miss the band edges.", "d is half of χ⁽²⁾, in Voigt's notation with x, y and z along a, b and c. Symmetry, and Kleinman's at low frequency, gives the entries that aren't listed, and all change sign in the inverted crystal.", "A powder's d is Kurtz and Perry's root mean square over orientations, which ignores phase matching. The largest d is a size, without its sign.", "Miller's ratio is the powder's d over the cube of the mean linear susceptibility.", "The remaining notes are on the crystal's structure and ground state.", "The gap in r²SCAN is typically 20 to 30% too narrow, by our tests."], "structure": {"cell": {"a": 4.05, "c": 9.328}, "sites": [["La", "2g", 0, 0.5, 0.3675], ["Mg", "1a", 0, 0, 0], ["O", "1c", 0.5, 0.5, 0.5], ["O", "1d", 0, 0, 0.5], ["Se", "2g", 0, 0.5, 0.825]], "relaxed_in": "r²SCAN", "starting_structure": "a calculated one, made by putting other elements into a structure from the Materials Project or the Crystallography Open Database and relaxing it with the learned potential PET-OMat"}, "values": {"powder_d_pm_per_V": 1.36, "largest_d_with_pump_and_harmonic_polarised_alike_pm_per_V": 1.85, "light_polarised_for_that_d": "at θ = 55° from z and φ = 0° from x", "d_pm_per_V": {"d31": 1.6}, "refractive_indices_for_light_polarised": {"across c": 2.303, "along c": 2.227}, "miller_ratio_pm_per_V": 0.018}, "ground_state": {"method": "r²SCAN", "program": "dft", "energy_above_hull_meV_per_atom": 53, "magnetic_order": "none"}, "run_times": {"this_property": ["r²SCAN DFPT Raman tensors and χ⁽²⁾ with their ground state (7 atoms, 32 k-points, 324-point k-mesh for the density and further k-points of its own for the field's response): 79 s on 16 vCPUs (AMD EPYC)."]}}